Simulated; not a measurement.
{"formula": "HfO2", "space_group": "Pbcn", "property": "electronic permittivity and Born charges", "method": {"name": "HSE06 perturbation theory, with the ions held, on the structure from r²SCAN", "program": "dft", "known_error": "In our tests of HSE06 on 19 crystals without moments, the electronic permittivity was typically 2% from the measured one, and at worst 35% too low."}, "notes": ["The indices and the reflectance, at normal incidence, hold well below the gap and above the vibrations, and the polarisability is by Clausius and Mossotti's relation. A single permittivity is a mean over directions, and the single index and the reflectance follow from the mean electronic permittivity. The principal indices are listed lowest first, and the birefringence is their spread.", "Tensors have x along a and y in the plane of a and b, and a Born tensor is that of the atom at its site's listed position, with a row for each direction of the field.", "The structure's stability wasn't tested in HSE06.", "The values leave out spin–orbit coupling.", "The remaining notes are on the crystal's structure and ground state.", "The gap in r²SCAN is typically 20 to 30% too narrow, by our tests."], "values": {"electronic_permittivity": 4.12, "refractive_index": 2.03, "principal_refractive_indices": [1.997, 2.034, 2.061], "birefringence": 0.065, "reflectance_below_the_gap": 0.116, "electronic_polarisability_Å3_per_formula_unit": 4.48, "electronic_permittivity_tensor": [[4.14, 0, 0], [0, 3.99, 0], [0, 0, 4.25]], "born_charges_e": [{"site": "Hf", "mean": 5.31, "tensor": [[5.32, 0, -0.3], [0, 5.06, 0], [-0.18, 0, 5.55]]}, {"site": "O", "mean": -2.65, "tensor": [[-2.66, -0.95, -0.82], [-0.97, -2.53, 0], [-0.81, 0.15, -2.78]]}]}, "measured": ["Measured on HfO2 (phase not stated): electronic permittivity 4 (refractive index squared).", "Measured on HfO2 (phase not stated): electronic permittivity 4 (from refractive index squared).", "Measured on HfO2 (phase not stated): refractive index 2.08 (at 480 nm).", "Measured on HfO2 (phase not stated): refractive index 2.08 (at 600 nm, 298 K).", "Measured on HfO2 (phase not stated): refractive index 1.95 (infrared)."], "structure": {"cell": {"a": 4.904, "b": 5.741, "c": 5.223}, "sites": [["Hf", "4c", 0, 0.1779, 0.25], ["O", "8d", 0.2253, 0.1072, 0.5778]], "relaxed_in": "r²SCAN", "starting_structure": "a calculated one from the Alexandria database"}, "ground_state": {"method": "r²SCAN", "program": "dft", "energy_above_hull_meV_per_atom": 27, "magnetic_order": "none"}, "notes_on_the_results": {"notes": ["The remaining notes are on the crystal's structure and ground state.", "The crystal lies 27 meV per atom above another structure of this formula, a measured one (COD 1528988) in space group P2_1/c."]}, "run_times": {"this_property": ["HSE06 single point (12 atoms, 3×3×3 k-mesh): 7 s on 16 vCPUs (AMD EPYC).", "HSE06 DFPT permittivity and Born charges with their ground state (12 atoms, 3×3×3 k-mesh, further k-points of its own for the field's response): 32 s on 16 vCPUs (Intel Xeon).", "Together these used 10 vCPU-minutes."]}}